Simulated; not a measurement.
{"formula": "V3FeRu4", "space_group": "R-3m", "property": "magnetocrystalline anisotropy and orbital moments", "method": {"name": "r²SCAN with spin–orbit coupling, in the projected form, by second variation, summed by tetrahedra", "program": "dft", "known_error": "On 20 ferromagnetic metals in our tests, given their measured structures and orders, it had the measured easy direction for 16 and the anisotropy constant within a factor of two for 10, but another order can reverse its sign. r²SCAN has no unique form for spins that can tilt. On 60 random magnets with small cells, in the DFT code but with smearing, older PAW data and coarser k-meshes, the spin–orbit part in its multicollinear form, which we trust less, differed from the projected form's by a median of 21%, and had the other sign for 6. In the projected form, second variation came within 10% of self-consistent runs for 56 of the 58 of those that had both."}, "notes": ["The anisotropy field is 2K/M, the magnetic hardness is √(K/μ₀M²), and the bound on the energy product is for a coercivity as large as that field.", "The anisotropy is for 0 K, and includes the dipolar energy. We haven't tested the orbital moments against measurements.", "The remaining notes are on the crystal's structure and ground state.", "r²SCAN can give a metal moments that are too large, or that the real one lacks, and can choose the wrong order."], "structure": {"cell": {"a": 4.22, "c": 20.703}, "sites": [["V", "3a", 0, 0, 0], ["V", "6c", 0, 0, 0.2457], ["Fe", "3b", 0, 0, 0.5], ["Ru", "6c", 0, 0, 0.122], ["Ru", "6c", 0, 0, 0.3722]], "relaxed_in": "r²SCAN", "starting_structure": "a calculated one from the Alexandria database"}, "values": {"anisotropy_constant_MJ_per_m3": 0.3, "anisotropy_energy_meV_per_magnetic_atom": 0.1, "easy_axis": "c", "direction_is_clear_of_the_k_point_error": true, "anisotropy_field_T": 2.4, "magnetic_hardness_parameter": 1.92, "bound_on_the_energy_product_kJ_per_m3": 20, "spin_magnetisation_T": 0.32, "orbital_moments_μB": {"spins along c": {"V1": 0.002, "V2": -0.008, "Fe": 0.071, "Ru1": 0.024, "Ru2": 0.011}, "spins along a": {"V1": -0.005, "V2": -0.009, "Fe": 0.063, "Ru1": 0.021, "Ru2": 0.013}}}, "ground_state": {"method": "r²SCAN", "program": "dft", "energy_above_hull_meV_per_atom": 0, "magnetic_order": "ferrimagnetic"}, "notes_on_the_results": {"notes": ["In the calculated order, spins are opposed in all of the Fe–V1 pairs at 4.22 Å and in all at 5.97 Å. An element's sites are numbered as they come in the structure. The real crystal's pattern can be another.", "Spin–orbit coupling is added to the collinear state by second variation. In r²SCAN the spin moments within atomic spheres are V1 −0.69, V2 −0.44, Fe 3.29, Ru1 0.52, Ru2 0.21 μB. The magnetic atoms are taken to be those of V1 and Fe.", "The easy axis is c. Spins at right angles to it, along a, cost 0.101 meV per magnetic atom more, so K = 0.303 MJ/m³, to within about 0.015 from the k-points and how they are summed.", "In meV per magnetic atom, the energy along a less that along c is made of +0.130 from spin–orbit coupling in second variation with smearing, +0.003 from removing the smearing and −0.032 from the dipolar fields between the atoms (without a sample's shape). Half the change in each element's spin–orbit energy is V −0.035, Fe +0.063, Ru +0.099. That splits what two elements cause together equally between them, and would add up to the first part if second order were exact.", "Orbital moments are means over a site's atoms, projected on orthogonalised (Löwdin) atomic orbitals, in second variation, and positive where parallel to the atom's spin.", "The dipolar part is summed over the spin density of the run without spin–orbit coupling. It leaves out each atom's field on itself, taking an atom to be all the points that lie nearest to it.", "In its projected form, r²SCAN sees the spin density only along the direction that is being tested, so a tilt of the spins away from that direction has no exchange field.", "The finest k-mesh has 3,136 points. The directions' energies are summed on it by tetrahedra, which have no smearing but converge more slowly with the k-mesh. The density, the spin and orbital moments and the elements' shares have a Gaussian smearing of 0.1 eV. The PAW data and the cutoff, of 561 eV, are the defaults of the DFT code."]}, "run_times": {"this_property": ["r²SCAN single point (8 atoms, 392 k-points, spin-polarised): 20 s on 4 vCPUs (Intel Xeon).", "NumPy and SciPy, dipolar sum over the spin density: 3 s on 4 vCPUs (Intel Xeon).", "r²SCAN single point with force-theorem magnetic anisotropy, continued from the converged state, 2 runs (8 atoms, 392 k-points, spin-polarised): 62 s and 3.2 min (3,136-point k-mesh for the non-self-consistent bands) on 4 vCPUs (Intel Xeon).", "Together these used 18 vCPU-minutes."]}}